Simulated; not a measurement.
{"material": "amorphous Al₂Mg₂O₅ on monolayer MoSe₂", "family": "amorphous insulators on monolayer channels", "design": {"channel": "MoSe2", "host": "Mg", "guest": "Al", "share": 0.5, "nitrogen": 0}, "what": "one periodic stack of amorphous Al₂Mg₂O₅ and monolayer MoSe₂, with two interfaces", "formula": "Al34Mg34Mo12H8O89Se24", "method": "A stack is periodic, with one perfect trigonal prismatic sheet of 12 formula units between the two faces of a film of the insulator. The film was melted and quenched alone by the learned potential PET-MAD, with every mass set to 25 u, and four hydrogens on each face, which extra anions balance (two H₂O in an oxide). Restraints kept it within 21 Å, the anions apart, and each hydrogen on an anion near its face. That potential, with D3's dispersion, laid the sheet on the film and set the stack's height. Then r²SCAN+rVV10 relaxed its atoms for up to about eight steps at Γ, and r²SCAN at one other k-point lined up the sheet and the film's middle by the potentials at their atoms. The insulator's edges are medians over 6 cells of the glass alone, which PET-MAD quenched and r²SCAN relaxed. They are from PBE0 with 1/ε∞ of exact exchange, in one snapshot of PET-MAD's zero-point and 300 K vibrations. The sheet is cut from the 2H crystal, as r²SCAN+rVV10 relaxes that. Its edges are the free sheet's in HSE06, each moved as spin–orbit coupling moves r²SCAN's. The code is our DFT code, but for the crystal, the spin–orbit shifts and the glass's ε∞, which are VASP's.", "check_against_measurements": {"summary": "This method failed its check, against 20 barriers for holes by photoemission on MoS₂ and WS₂ of one or more layers. A change of insulator was 1.31 eV off (root mean square), where 0.5 was allowed and predicting no change gives 1.28. The values were 1.0 eV off, and the worst, one each of TiO₂ and ZnO, 2.5 eV. Three changes of channel on silica were 0.95 eV off, against 0.57. Six conduction edges by internal photoemission were from 0.4 eV too low to 1.4 eV too high. These figures are from before hydrogen was tethered to the anions in the melt. The channel's gap, which the barrier for electrons subtracts, is unchecked, as are the density, the permittivity and the bonds.", "properties": {}}, "caveats": ["The barriers rest on the dipoles of the film's faces, which the potential and the assumed amount of hydrogen set, and the standard errors leave that out. The potential feels no long-range field, and nothing keeps a film unpolarised. So a stack's barriers are for the film's middle, between faces whose own can differ by 2 eV. An insulator that is grown on a sheet may meet it quite differently, and its screening of the sheet's gap isn't included.", "A stack has a gap if r²SCAN gives it over 0.3 eV at its one k-point. The others are averaged in, and the mean is unsound if they are the majority.", "By our own rule, a cell is partly crystallised if its cations' strongest Bragg peak is over half a perfect crystal's. Glassy ones have 0.15 to 0.4 of it, and some lie between.", "The hybrid's gaps of these glasses can miss those of real films by about 2 eV either way. Silica's is 9.9 eV against a measured 8.9 (Afanas'ev and Stesmans, 2000).", "The quick quench leaves defects in some films, such as molecules of water, or silicon with under four anions."], "this_stack": {"electron_barrier_ev": 2.346, "hole_barrier_ev": 2.452, "r2scan_gap_at_one_k_point_ev": 2.0}, "mean_of_all_stacks": {"electron_barrier_ev": 2.383, "hole_barrier_ev": 2.412, "percent_with_a_gap": 100.0}, "partly_crystallised": false, "strongest_bragg_peak_of_the_cations": 0.193, "closest_pair_across_without_hydrogen": {"atoms": "Se–O", "angstrom": 3.03}, "hydrogens_on_no_anion": 0, "oxygens_with_two_or_more_hydrogens": 0, "quench_ps": 14.7, "structure_from_learned_potential": {"lattice_angstrom": [[11.46, 0.0, 0.0], [-5.73, 9.924, 0.0], [0.0, 0.0, 27.155]], "sites_fractional": [["Mo", 0.1733, 0.6591, 0.0532], ["Se", 0.8395, 0.3254, 0.9914], ["Se", 0.8394, 0.3235, 0.1114], ["Mo", 0.3398, 0.9927, 0.0533], ["Se", 0.0074, 0.66, 0.9918], ["Se", 0.0056, 0.6587, 0.1135], ["Mo", 0.173, 0.1596, 0.0531], ["Se", 0.8392, 0.8254, 0.9921], ["Se", 0.8396, 0.826, 0.1139], ["Mo", 0.3399, 0.4926, 0.0532], ["Se", 0.0068, 0.1581, 0.9916], ["Se", 0.0065, 0.1599, 0.1137], ["Mo", 0.5077, 0.8257, 0.0538], ["Se", 0.1746, 0.4938, 0.9917], ["Se", 0.1723, 0.4919, 0.1138], ["Mo", 0.5062, 0.3257, 0.053], ["Se", 0.1733, 0.9931, 0.9922], ["Se", 0.1725, 0.9925, 0.114], ["Mo", 0.673, 0.6588, 0.0532], ["Se", 0.3396, 0.326, 0.9922], ["Se", 0.3399, 0.3262, 0.1139], ["Mo", 0.8399, 0.9925, 0.0529], ["Se", 0.5067, 0.6594, 0.9925], ["Se", 0.5065, 0.6584, 0.1145], ["Mo", 0.6711, 0.1574, 0.0522], ["Se", 0.342, 0.826, 0.9933], ["Se", 0.3396, 0.8258, 0.1144], ["Mo", 0.8395, 0.4926, 0.0523], ["Se", 0.5046, 0.1583, 0.9916], ["Se", 0.5066, 0.1593, 0.1139], ["Mo", 0.0062, 0.8259, 0.0529], ["Se", 0.6725, 0.4926, 0.9918], ["Se", 0.6737, 0.492, 0.1138], ["Mo", 0.008, 0.3257, 0.0521], ["Se", 0.6726, 0.9908, 0.9918], ["Se", 0.6739, 0.9937, 0.114], ["Mg", 0.309, 0.1503, 0.2805], ["O", 0.4104, 0.0075, 0.8214], ["Mg", 0.0909, 0.8641, 0.3553], ["O", 0.5572, 0.394, 0.4545], ["Mg", 0.7563, 0.3176, 0.763], ["O", 0.8819, 0.4852, 0.2099], ["Al", 0.4928, 0.2009, 0.5991], ["O", 0.3997, 0.0648, 0.318], ["O", 0.3207, 0.2615, 0.7828], ["O", 0.7704, 0.9413, 0.817], ["O", 0.4622, 0.6106, 0.2868], ["Al", 0.6838, 0.9643, 0.5247], ["O", 0.6997, 0.5576, 0.6465], ["O", 0.6021, 0.0875, 0.3835], ["Mg", 0.7667, 0.413, 0.6585], ["O", 0.2998, 0.3221, 0.3154], ["Al", 0.0326, 0.5192, 0.7176], ["O", 0.3743, 0.476, 0.4164], ["O", 0.2677, 0.4814, 0.5146], ["Al", 0.4572, 0.2546, 0.4948], ["O", 0.8326, 0.5085, 0.4135], ["Mg", 0.7108, 0.5412, 0.5737], ["Mg", 0.7122, 0.1974, 0.4414], ["Al", 0.1393, 0.9147, 0.8609], ["O", 0.9068, 0.3056, 0.4125], ["O", 0.1601, 0.8281, 0.6344], ["Mg", 0.5066, 0.4617, 0.2885], ["O", 0.833, 0.4996, 0.8029], ["O", 0.7739, 0.6023, 0.5057], ["O", 0.2147, 0.6293, 0.5796], ["O", 0.935, 0.1563, 0.3292], ["O", 0.1376, 0.0538, 0.6908], ["O", 0.471, 0.8922, 0.2828], ["Al", 0.5038, 0.7706, 0.3099], ["O", 0.5995, 0.7326, 0.4318], ["O", 0.3501, 0.8476, 0.7521], ["O", 0.2691, 0.8405, 0.5178], ["O", 0.4204, 0.0996, 0.4691], ["Al", 0.1484, 0.1092, 0.5303], ["Al", 0.4999, 0.2598, 0.6944], ["O", 0.6647, 0.1011, 0.7624], ["Mg", 0.3988, 0.4267, 0.5532], ["O", 0.3166, 0.684, 0.8341], ["Al", 0.5733, 0.5533, 0.6827], ["Mg", 0.6002, 0.0324, 0.611], ["Mg", 0.2829, 0.5122, 0.6696], ["Al", 0.3905, 0.1562, 0.8057], ["O", 0.1225, 0.0437, 0.3371], ["O", 0.8986, 0.3571, 0.7057], ["Al", 0.5345, 0.8112, 0.6804], ["Mg", 0.8992, 0.4236, 0.5379], ["O", 0.243, 0.8674, 0.8933], ["O", 0.7629, 0.1049, 0.5644], ["O", 0.9088, 0.525, 0.3106], ["O", 0.1204, 0.7884, 0.8133], ["O", 0.1697, 0.3195, 0.7024], ["O", 0.6175, 0.2262, 0.644], ["O", 0.4599, 0.0498, 0.5734], ["Mg", 0.3254, 0.8482, 0.5866], ["O", 0.4343, 0.8685, 0.6536], ["O", 0.6651, 0.8563, 0.3386], ["Al", 0.9937, 0.6295, 0.7895], ["Al", 0.9691, 0.4804, 0.4268], ["O", 0.036, 0.0867, 0.7947], ["Mg", 0.5559, 0.7342, 0.5904], ["O", 0.6033, 0.5166, 0.3591], ["O", 0.0221, 0.155, 0.5212], ["O", 0.1505, 0.0659, 0.5915], ["O", 0.7449, 0.3329, 0.4918], ["O", 0.4424, 0.3039, 0.2437], ["O", 0.9564, 0.1326, 0.6289], ["Al", 0.9564, 0.192, 0.3925], ["Mg", 0.5353, 0.6681, 0.7777], ["Mg", 0.6719, 0.6947, 0.4964], ["Mg", 0.9778, 0.245, 0.6871], ["O", 0.9766, 0.8836, 0.869], ["Mg", 0.2241, 0.2235, 0.6448], ["O", 0.267, 0.4024, 0.6086], ["O", 0.1633, 0.5908, 0.6757], ["O", 0.5276, 0.8657, 0.5555], ["Mg", 0.462, 0.9746, 0.5067], ["O", 0.9197, 0.851, 0.7598], ["Mg", 0.9273, 0.3002, 0.2987], ["O", 0.5265, 0.327, 0.5544], ["Al", 0.8502, 0.9696, 0.6515], ["Mg", 0.6877, 0.7174, 0.3713], ["O", 0.3677, 0.2308, 0.3924], ["O", 0.3439, 0.5369, 0.7559], ["Al", 0.4258, 0.6473, 0.4196], ["Al", 0.0799, 0.5909, 0.319], ["Mg", 0.5932, 0.0989, 0.3119], ["Al", 0.2961, 0.8212, 0.8183], ["O", 0.2678, 0.9791, 0.2392], ["O", 0.3863, 0.2061, 0.6431], ["Al", 0.0159, 0.0147, 0.7345], ["Al", 0.2162, 0.2055, 0.3642], ["O", 0.124, 0.2427, 0.4075], ["Mg", 0.6578, 0.4882, 0.7863], ["O", 0.1825, 0.3626, 0.8278], ["O", 0.9781, 0.6408, 0.7221], ["O", 0.656, 0.3769, 0.7233], ["O", 0.6357, 0.0152, 0.4719], ["O", 0.2389, 0.0943, 0.8479], ["O", 0.0083, 0.3586, 0.5737], ["Mg", 0.2582, 0.7959, 0.6898], ["O", 0.7731, 0.8816, 0.5167], ["O", 0.4856, 0.6441, 0.6605], ["Mg", 0.9046, 0.9701, 0.3427], ["Mg", 0.804, 0.5759, 0.3518], ["O", 0.5818, 0.5792, 0.828], ["O", 0.0327, 0.5279, 0.4857], ["Mg", 0.2264, 0.3498, 0.4638], ["Al", 0.311, 0.3717, 0.7418], ["Mg", 0.6583, 0.9453, 0.4058], ["Al", 0.735, 0.4694, 0.4673], ["O", 0.699, 0.517, 0.2678], ["O", 0.8754, 0.5092, 0.598], ["O", 0.6612, 0.6325, 0.7364], ["O", 0.3808, 0.7042, 0.3609], ["Al", 0.481, 0.0156, 0.7617], ["O", 0.1084, 0.465, 0.2973], ["Al", 0.0983, 0.943, 0.6381], ["O", 0.1812, 0.7693, 0.3117], ["Mg", 0.2798, 0.4809, 0.3097], ["O", 0.0936, 0.985, 0.4851], ["Mg", 0.8457, 0.7068, 0.7044], ["Al", 0.2617, 0.7406, 0.3951], ["Mg", 0.2197, 0.6526, 0.5055], ["O", 0.861, 0.0218, 0.4132], ["O", 0.7431, 0.2634, 0.2814], ["Mg", 0.0645, 0.6286, 0.6155], ["Al", 0.2288, 0.5264, 0.8055], ["O", 0.3013, 0.255, 0.508], ["O", 0.5919, 0.84, 0.7408], ["Al", 0.9376, 0.185, 0.5694], ["O", 0.5658, 0.5978, 0.5555], ["Mg", 0.2218, 0.9326, 0.4715], ["Al", 0.1834, 0.4631, 0.5697], ["O", 0.1006, 0.5944, 0.385], ["O", 0.5576, 0.2926, 0.8217], ["Al", 0.3269, 0.9095, 0.2854], ["O", 0.2421, 0.8842, 0.4026], ["O", 0.3335, 0.7108, 0.448], ["O", 0.6783, 0.8987, 0.6409], ["Al", 0.4772, 0.4059, 0.4004], ["O", 0.4393, 0.3952, 0.7004], ["Al", 0.7929, 0.4284, 0.2636], ["O", 0.9171, 0.8615, 0.6526], ["O", 0.8728, 0.0438, 0.7163], ["O", 0.8824, 0.7791, 0.356], ["O", 0.0877, 0.5365, 0.7795], ["Al", 0.9172, 0.9179, 0.8176], ["Mg", 0.4175, 0.0807, 0.3925], ["Al", 0.1843, 0.2118, 0.8237], ["Al", 0.73, 0.9922, 0.7577], ["O", 0.4339, 0.1317, 0.7409], ["Mg", 0.9284, 0.9887, 0.475], ["H", 0.8727, 0.4258, 0.1834], ["H", 0.4912, 0.2989, 0.216], ["H", 0.2191, 0.9375, 0.2096], ["H", 0.7355, 0.5835, 0.2419], ["H", 0.5421, 0.5505, 0.86], ["H", 0.7366, 0.9567, 0.8473], ["H", 0.5874, 0.2955, 0.855], ["H", 0.1972, 0.7843, 0.9114]]}, "structure_after_r2scan": {"lattice_angstrom": [[11.46, 0.0, 0.0], [-5.73, 9.924, 0.0], [0.0, 0.0, 27.155]], "sites_fractional": [["Mo", 0.1853, 0.6432, 0.0449], ["Se", 0.8516, 0.3096, 0.9831], ["Se", 0.8514, 0.3086, 0.1044], ["Mo", 0.3519, 0.9765, 0.0451], ["Se", 0.019, 0.644, 0.9833], ["Se", 0.0182, 0.6432, 0.1058], ["Mo", 0.1851, 0.1442, 0.0453], ["Se", 0.8508, 0.809, 0.9837], ["Se", 0.8516, 0.8098, 0.1061], ["Mo", 0.3518, 0.4768, 0.045], ["Se", 0.019, 0.1429, 0.9833], ["Se", 0.0182, 0.1438, 0.1061], ["Mo", 0.5191, 0.8093, 0.0454], ["Se", 0.186, 0.4773, 0.9833], ["Se", 0.1845, 0.4763, 0.106], ["Mo", 0.5184, 0.3095, 0.0448], ["Se", 0.1851, 0.9784, 0.9847], ["Se", 0.1846, 0.9763, 0.1062], ["Mo", 0.6847, 0.6427, 0.0451], ["Se", 0.3516, 0.3101, 0.9837], ["Se", 0.3525, 0.3106, 0.1063], ["Mo", 0.8521, 0.9766, 0.0447], ["Se", 0.5186, 0.643, 0.9837], ["Se", 0.5183, 0.6425, 0.1065], ["Mo", 0.6839, 0.1422, 0.0442], ["Se", 0.3541, 0.8102, 0.9845], ["Se", 0.3517, 0.8095, 0.1065], ["Mo", 0.852, 0.477, 0.0444], ["Se", 0.5169, 0.1423, 0.9832], ["Se", 0.5188, 0.1432, 0.1061], ["Mo", 0.0179, 0.8098, 0.0448], ["Se", 0.6846, 0.4765, 0.9834], ["Se", 0.6856, 0.4759, 0.1061], ["Mo", 0.0192, 0.3099, 0.0442], ["Se", 0.6848, 0.9753, 0.9834], ["Se", 0.6857, 0.9771, 0.106], ["Mg", 0.2923, 0.1314, 0.2821], ["O", 0.4094, 0.018, 0.8244], ["Mg", 0.088, 0.8742, 0.3577], ["O", 0.5529, 0.3961, 0.4552], ["Mg", 0.761, 0.3267, 0.7649], ["O", 0.8852, 0.4677, 0.2083], ["Al", 0.4899, 0.2066, 0.6013], ["O", 0.4008, 0.0638, 0.3183], ["O", 0.3134, 0.2671, 0.7854], ["O", 0.7689, 0.9495, 0.8204], ["O", 0.4656, 0.6153, 0.2846], ["Al", 0.6807, 0.9678, 0.5276], ["O", 0.6969, 0.5624, 0.6482], ["O", 0.5986, 0.0876, 0.3856], ["Mg", 0.7657, 0.4206, 0.6606], ["O", 0.2997, 0.3413, 0.3194], ["Al", 0.0347, 0.5265, 0.7202], ["O", 0.3729, 0.4783, 0.418], ["O", 0.2661, 0.4868, 0.5146], ["Al", 0.4527, 0.2576, 0.496], ["O", 0.828, 0.506, 0.415], ["Mg", 0.7101, 0.5481, 0.5754], ["Mg", 0.7095, 0.1997, 0.4436], ["Al", 0.1389, 0.9215, 0.8622], ["O", 0.9038, 0.305, 0.4152], ["O", 0.1586, 0.8345, 0.6375], ["Mg", 0.491, 0.4537, 0.2871], ["O", 0.8336, 0.5053, 0.8063], ["O", 0.7687, 0.6053, 0.5061], ["O", 0.2126, 0.6328, 0.5811], ["O", 0.9296, 0.1541, 0.3303], ["O", 0.1342, 0.06, 0.6938], ["O", 0.4774, 0.8958, 0.2832], ["Al", 0.5066, 0.772, 0.3094], ["O", 0.5924, 0.7359, 0.4327], ["O", 0.3509, 0.8562, 0.7557], ["O", 0.2691, 0.8449, 0.5196], ["O", 0.4168, 0.1031, 0.4702], ["Al", 0.1448, 0.1119, 0.5322], ["Al", 0.5006, 0.2677, 0.6969], ["O", 0.6633, 0.1084, 0.7654], ["Mg", 0.397, 0.4312, 0.554], ["O", 0.3116, 0.6914, 0.8393], ["Al", 0.5724, 0.5595, 0.685], ["Mg", 0.5979, 0.0391, 0.6138], ["Mg", 0.2803, 0.5192, 0.6682], ["Al", 0.3875, 0.1658, 0.8087], ["O", 0.1326, 0.0536, 0.3339], ["O", 0.9007, 0.3641, 0.7083], ["Al", 0.5338, 0.8176, 0.6835], ["Mg", 0.8968, 0.4279, 0.5398], ["O", 0.2438, 0.8686, 0.8923], ["O", 0.7605, 0.1081, 0.5673], ["O", 0.9062, 0.5457, 0.3064], ["O", 0.1189, 0.7967, 0.8142], ["O", 0.1719, 0.332, 0.7039], ["O", 0.6158, 0.2334, 0.6463], ["O", 0.4574, 0.0551, 0.576], ["Mg", 0.3247, 0.852, 0.5887], ["O", 0.4332, 0.8744, 0.6567], ["O", 0.6656, 0.8581, 0.34], ["Al", 0.9935, 0.6355, 0.792], ["Al", 0.9655, 0.4796, 0.4288], ["O", 0.0331, 0.0922, 0.7984], ["Mg", 0.5559, 0.7399, 0.5931], ["O", 0.6033, 0.5187, 0.359], ["O", 0.0176, 0.1565, 0.5239], ["O", 0.1483, 0.0706, 0.5938], ["O", 0.7417, 0.3359, 0.4939], ["O", 0.4095, 0.2887, 0.2434], ["O", 0.9558, 0.1389, 0.6319], ["Al", 0.9527, 0.1921, 0.3937], ["Mg", 0.5392, 0.6754, 0.7808], ["Mg", 0.6651, 0.6966, 0.498], ["Mg", 0.9788, 0.2519, 0.6901], ["O", 0.9765, 0.8894, 0.8727], ["Mg", 0.2222, 0.2292, 0.6468], ["O", 0.2643, 0.4066, 0.6089], ["O", 0.1644, 0.6003, 0.6782], ["O", 0.5246, 0.8696, 0.5583], ["Mg", 0.4602, 0.9815, 0.509], ["O", 0.9171, 0.8566, 0.7634], ["Mg", 0.9308, 0.296, 0.2953], ["O", 0.5216, 0.3301, 0.5556], ["Al", 0.8491, 0.9764, 0.6548], ["Mg", 0.6811, 0.7156, 0.3733], ["O", 0.3669, 0.2336, 0.3912], ["O", 0.3466, 0.5428, 0.763], ["Al", 0.4182, 0.6479, 0.42], ["Al", 0.0714, 0.5901, 0.3192], ["Mg", 0.5962, 0.1029, 0.3141], ["Al", 0.296, 0.8301, 0.8218], ["O", 0.2591, 0.9627, 0.2411], ["O", 0.3853, 0.2134, 0.6459], ["Al", 0.0141, 0.0198, 0.7384], ["Al", 0.2164, 0.2141, 0.3637], ["O", 0.1202, 0.2416, 0.4084], ["Mg", 0.6601, 0.4967, 0.7894], ["O", 0.1785, 0.3695, 0.8347], ["O", 0.9755, 0.6445, 0.7248], ["O", 0.6573, 0.3836, 0.7261], ["O", 0.6329, 0.0188, 0.4748], ["O", 0.2372, 0.1018, 0.8515], ["O", 0.006, 0.3625, 0.5753], ["Mg", 0.2587, 0.8047, 0.693], ["O", 0.7678, 0.8832, 0.5186], ["O", 0.4838, 0.6498, 0.6635], ["Mg", 0.882, 0.9651, 0.3436], ["Mg", 0.805, 0.5811, 0.355], ["O", 0.6009, 0.603, 0.8325], ["O", 0.0303, 0.5303, 0.4874], ["Mg", 0.2236, 0.352, 0.4645], ["Al", 0.3111, 0.3806, 0.7442], ["Mg", 0.6521, 0.9455, 0.4095], ["Al", 0.7299, 0.4702, 0.4688], ["O", 0.6752, 0.4901, 0.2589], ["O", 0.8745, 0.5156, 0.5998], ["O", 0.6605, 0.6376, 0.7387], ["O", 0.3755, 0.6967, 0.3589], ["Al", 0.4798, 0.0253, 0.7649], ["O", 0.1028, 0.467, 0.2972], ["Al", 0.0964, 0.9491, 0.641], ["O", 0.1917, 0.7678, 0.3173], ["Mg", 0.2825, 0.5001, 0.3131], ["O", 0.0897, 0.9869, 0.4873], ["Mg", 0.8454, 0.7135, 0.7074], ["Al", 0.2528, 0.7418, 0.3909], ["Mg", 0.2187, 0.6583, 0.5054], ["O", 0.8555, 0.0226, 0.4149], ["O", 0.7478, 0.2684, 0.2839], ["Mg", 0.0641, 0.6353, 0.6176], ["Al", 0.2285, 0.5333, 0.8107], ["O", 0.2967, 0.2574, 0.5091], ["O", 0.5922, 0.8465, 0.7438], ["Al", 0.9352, 0.1888, 0.5722], ["O", 0.5631, 0.6024, 0.5578], ["Mg", 0.2175, 0.9334, 0.473], ["Al", 0.1805, 0.467, 0.5696], ["O", 0.0905, 0.5907, 0.385], ["O", 0.5496, 0.3065, 0.8263], ["Al", 0.3312, 0.9077, 0.2874], ["O", 0.2354, 0.8867, 0.4036], ["O", 0.3242, 0.7137, 0.445], ["O", 0.6775, 0.9047, 0.6441], ["Al", 0.4748, 0.4082, 0.4002], ["O", 0.4401, 0.4022, 0.7038], ["Al", 0.7928, 0.4299, 0.2622], ["O", 0.9152, 0.8675, 0.6555], ["O", 0.8717, 0.0503, 0.7197], ["O", 0.8796, 0.7847, 0.3588], ["O", 0.089, 0.5441, 0.7822], ["Al", 0.9139, 0.9228, 0.8216], ["Mg", 0.4141, 0.083, 0.3935], ["Al", 0.1805, 0.2192, 0.8277], ["Al", 0.7287, 0.9994, 0.761], ["O", 0.433, 0.1416, 0.7443], ["Mg", 0.9242, 0.991, 0.4772], ["H", 0.8653, 0.3994, 0.184], ["H", 0.4637, 0.2829, 0.2177], ["H", 0.2041, 0.9135, 0.2136], ["H", 0.6998, 0.5506, 0.2312], ["H", 0.5661, 0.5767, 0.8652], ["H", 0.7244, 0.9522, 0.8501], ["H", 0.5821, 0.3091, 0.8591], ["H", 0.197, 0.7793, 0.9063]]}, "definitions": "The barrier for holes is the channel's valence edge less the insulator's, and that for electrons is the insulator's conduction edge less the channel's. By our own rule, the glass's valence edge passes over one filled level for every 20 anions, which in oxides usually puts it 0.2 to 0.7 eV under the highest, and with nitrogen can put it further. Its conduction edge passes over up to as many empty levels that are spread over fewer than ten atoms.", "run_times": ["r²SCAN and HSE06 on the channel in our DFT code, 2 runs (3 to 12 atoms): 10 to 58 s each on 16 vCPUs (AMD EPYC).", "melt, quench and vibrations of the glass with PET-MAD, 6 runs (126 atoms): 1,269 to 2,663 s each on 4 vCPUs (AMD EPYC, Intel Xeon).", "r²SCAN relaxation of the glass in our DFT code, 6 runs (126 atoms): 90 to 244 s each on 16 vCPUs (AMD EPYC, Intel Xeon).", "levels of the glass in our DFT code, once with HSE06 and twice with dielectric-dependent PBE0, 6 runs (126 atoms): 185 to 324 s each on 16 vCPUs (AMD EPYC).", "melt and quench of the film with PET-MAD, 16 runs (165 atoms): 1,434 to 2,857 s each on 4 vCPUs (AMD EPYC, Intel Xeon).", "relaxation of the sheet on the film with PET-MAD and D3, 16 runs (201 atoms): 438 to 733 s each on 4 vCPUs (AMD EPYC, Intel Xeon).", "r²SCAN+rVV10 relaxation of the stack in our DFT code, 16 runs (201 atoms): 74 to 218 s each on 16 vCPUs (AMD EPYC, Intel Xeon)."]}